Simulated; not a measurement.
{"material": "amorphous SiO₂/largely crystalline HfO₂ with an oxide layer of 50% B and 50% Y", "family": "dipole layers between amorphous silica and largely crystalline hafnia", "design": {"dopant": "B", "codopant": "Y", "share": 50}, "added_cations_1e14_per_cm2": {"B": 3.63, "Y": 3.63}, "method": "Learned potentials made this structure. NEP89 quenched the two films, and PET-MAD relaxed them, and then, with every mass set to 25 u, melted the middle of the stack at 5000 K, held it at 3200 K for 4.5 ps, cooled it to 1400 K in 9 ps and then to 100 K, and relaxed it. r²SCAN at 500 eV (PAW, Γ point, dipole correction) then relaxed it for up to 12 steps, towards 0.12 eV/Å. Atoms tagged 0 stayed where the potentials put them, and those tagged 2 moved as one body. The undoped stacks' and crystalline oxides' values were calculated beforehand in the DFT code, with the same PAW files. A threshold shift is the vacuum step of a blank, which is the same stack with a layer of HfO₂, less this stack's.", "check_against_measurements": "This method missed its check: for six elements, differences between mean shifts were 0.32 V off, where 0.25 was allowed and predicting no change gives 0.44. That supports a large change's direction, and not its size. The other quantities are unchecked. No measured shift was compared for B. Measured with Y alone, in other stacks: −0.14 V for 0.1 nm of its oxide, and −0.22 V for 0.7 nm (Zheng et al., IEEE Transactions on Electron Devices, 2022).", "limits": "There is no silicon channel, gate metal or fixed charge, and the layer was put at the interface by hand. The potentials have no explicit long-range electrostatics. PET-MAD's energies favour large dipoles more than r²SCAN's do, so it probably exaggerates differences between layers. The slab's free faces can set its gap. The melt's height is fixed by an assumed volume for each oxide, which the added thickness mostly repeats.", "note": "This is one small glass. Its step scatters from glass to glass by 0.6 to 1.2 V, depending on the layer, so only the mean of many is a prediction. A state's shares are as the DFT code divides it among the atoms, and another division would give other shares.", "zero_of_the_shifts": "The blank only adds HfO₂ to HfO₂, which should shift nothing, yet its vacuum step lies 0.26 ± 0.05 V from that of the stack with no layer, for an unknown cause. So the zero of these shifts is unsure by about that much, and those from the blank were mostly more negative than the measured ones. This layer's mean shift is negative from the blank and positive from the stack with no layer, so the calculation doesn't show which way it moves a threshold.", "threshold_shift_of_all_cells_V": {"mean": -0.194, "standard_error": 0.08, "cells": 128, "mean_from_the_stack_with_no_layer": 0.071}, "r2SCAN": {"vacuum_step_hafnia_less_silica_eV": -2.031, "slab_gap_eV": 3.611, "highest_filled_state_shares": {"Si": 0.03, "O": 0.96, "Hf": 0.0, "Y": 0.01, "B": 0.0}, "lowest_empty_state_shares": {"Si": 0.0, "O": 0.43, "Hf": 0.56, "Y": 0.0, "B": 0.0}, "threshold_shift_V": -0.111, "largest_force_left_eV_per_angstrom": 0.112, "dopants": {"B": {"effective_coordination_number": 2.96, "oxygen_bond_angstrom": 1.371, "share_of_its_oxygens_on_Si": 0.27, "share_of_its_oxygens_on_Hf": 0.73}, "Y": {"effective_coordination_number": 4.67, "oxygen_bond_angstrom": 2.204, "share_of_its_oxygens_on_Si": 0.88, "share_of_its_oxygens_on_Hf": 0.38}}, "Si_O_Si_bridges": 36, "oxygens_on_one_Si": 24, "O_O_bonds": 0}, "structure_from_the_learned_potentials": {"cell_angstrom": [10.5, 10.5, 29.0], "elements": "Si Si O O O Si O Si Si O O Si O O Si O O O O O O Si O O Si Si Si Si O O O Si O O O O Si O Si O O O O O Si O O O Si O O Si O Si O O Si O O O Si O Si O O O O O Si O Si O Hf O Hf O O O O O O O O O Hf Hf Hf Hf O O O O O O O Hf Hf Hf O O O O O Hf Hf O O O O Hf O Hf O O O Hf O Hf Hf O Hf O O Hf O O O O Hf Hf Hf O Hf O O O O O Hf O Hf O O O Y O B O O B Y O Y O Y O B B O O O O O O", "tags": "11010011101110000100101101000010011000100000001101111100010111110011101111111111112121212122211211222122222122221212212212121221212111212111122211111111111111111111", "positions_angstrom": [[9.184, 0.842, 15.263], [5.708, 7.46, 9.544], [6.332, 1.3, 5.201], [6.219, 2.658, 13.228], [5.314, 8.679, 8.408], [4.929, 1.329, 6.055], [4.55, 1.577, 11.923], [7.733, 3.233, 10.407], [1.449, 0.189, 12.829], [9.841, 3.925, 6.928], [3.724, 3.372, 15.49], [5.276, 3.097, 11.97], [1.947, 4.499, 13.947], [1.359, 10.039, 5.448], [8.41, 9.022, 7.395], [3.289, 8.158, 5.628], [5.456, 6.79, 6.424], [8.158, 1.679, 10.4], [3.045, 9.826, 7.641], [9.927, 9.384, 6.966], [4.38, 6.6, 10.005], [8.284, 3.799, 7.39], [2.76, 2.427, 10.222], [4.332, 4.31, 12.343], [10.483, 0.13, 6.093], [6.79, 6.625, 14.843], [7.74, 1.018, 5.975], [6.879, 6.454, 7.119], [4.402, 2.863, 6.135], [0.426, 1.409, 6.963], [10.456, 0.06, 12.353], [3.821, 6.833, 6.407], [3.861, 0.31, 5.364], [8.519, 1.946, 16.288], [8.854, 9.791, 15.635], [8.003, 7.577, 6.79], [0.567, 2.962, 7.354], [3.082, 6.84, 7.885], [1.564, 3.544, 10.13], [7.867, 2.301, 6.962], [8.279, 9.181, 8.987], [9.19, 0.723, 5.222], [6.716, 6.516, 8.738], [3.444, 5.372, 5.781], [4.472, 10.071, 8.414], [1.948, 3.514, 6.78], [4.96, 9.814, 14.538], [4.269, 0.114, 9.891], [2.856, 9.693, 6.01], [5.209, 7.03, 14.96], [8.349, 3.983, 11.696], [3.373, 5.755, 9.055], [6.436, 7.686, 10.979], [4.291, 2.271, 16.547], [8.104, 3.951, 8.982], [0.556, 2.949, 8.972], [3.469, 4.04, 6.73], [1.994, 1.506, 13.602], [7.447, 10.14, 6.757], [7.354, 7.391, 13.528], [7.252, 1.951, 17.3], [2.363, 0.086, 11.482], [0.604, 4.385, 13.025], [0.849, 3.71, 11.577], [3.98, 4.497, 8.235], [5.157, 0.792, 7.588], [2.11, 5.067, 9.82], [6.083, 3.314, 10.591], [3.428, 1.09, 10.847], [7.414, 4.981, 6.694], [7.585, 8.012, 12.067], [7.531, 9.628, 12.126], [6.383, 7.003, 18.578], [4.947, 5.501, 17.609], [7.253, 9.938, 19.816], [5.849, 1.757, 16.404], [9.224, 9.219, 20.24], [7.2, 3.438, 17.901], [3.207, 1.078, 16.277], [8.358, 1.234, 13.938], [2.413, 9.051, 16.775], [7.543, 0.866, 18.436], [2.272, 9.565, 23.79], [6.097, 8.179, 20.11], [2.27, 2.881, 22.265], [0.585, 3.008, 19.072], [5.77, 8.13, 22.27], [9.008, 8.404, 16.972], [4.02, 6.727, 21.784], [5.638, 2.973, 20.18], [9.272, 9.562, 23.795], [7.52, 9.249, 21.978], [2.27, 1.505, 23.737], [8.313, 5.86, 18.756], [2.454, 0.404, 19.078], [4.022, 0.216, 23.362], [1.661, 2.709, 15.095], [0.5, 9.97, 19.93], [2.271, 6.756, 23.74], [0.52, 9.249, 21.975], [0.523, 6.728, 21.784], [7.57, 8.698, 18.198], [0.52, 3.999, 21.972], [5.77, 2.882, 22.265], [7.522, 0.215, 23.363], [2.268, 4.314, 23.791], [7.519, 6.729, 21.784], [2.689, 5.911, 19.033], [4.019, 1.478, 21.781], [7.521, 5.465, 23.364], [0.523, 1.477, 21.779], [9.271, 2.881, 22.264], [0.306, 0.951, 15.525], [5.772, 4.31, 23.794], [5.397, 0.116, 19.758], [4.02, 5.465, 23.366], [7.522, 1.477, 21.78], [3.775, 8.53, 15.296], [0.521, 5.465, 23.362], [9.271, 6.752, 23.738], [1.496, 0.437, 17.242], [4.021, 3.999, 21.977], [1.816, 8.395, 19.896], [9.271, 8.131, 22.269], [4.155, 2.821, 18.098], [4.024, 9.252, 21.973], [9.271, 1.501, 23.733], [10.277, 6.848, 17.685], [2.272, 8.132, 22.268], [4.055, 1.421, 19.705], [0.522, 0.216, 23.361], [9.236, 3.178, 20.153], [4.094, 4.599, 19.371], [2.859, 7.268, 13.837], [5.77, 9.559, 23.799], [6.72, 5.045, 14.601], [9.271, 4.312, 23.792], [0.058, 1.113, 18.802], [7.451, 4.063, 19.711], [0.241, 9.275, 17.91], [1.787, 7.512, 18.106], [5.772, 1.499, 23.732], [7.521, 3.999, 21.975], [5.768, 6.75, 23.74], [9.054, 10.348, 10.662], [7.687, 7.06, 16.148], [1.894, 8.05, 13.295], [10.201, 5.749, 12.89], [3.043, 6.574, 16.495], [9.609, 5.733, 18.243], [4.046, 5.207, 14.212], [10.309, 4.612, 18.235], [8.116, 3.558, 13.73], [1.98, 9.365, 13.766], [6.306, 0.473, 13.37], [10.348, 3.397, 14.105], [10.241, 7.007, 12.328], [4.246, 6.581, 17.134], [0.919, 7.711, 12.399], [4.834, 7.811, 17.414], [5.907, 5.468, 19.862], [2.442, 3.12, 20.068], [9.153, 7.595, 11.707], [1.35, 2.638, 17.19]]}, "structure_after_r2SCAN": {"cell_angstrom": [10.5, 10.5, 29.0], "elements": "Si Si O O O Si O Si Si O O Si O O Si O O O O O O Si O O Si Si Si Si O O O Si O O O O Si O Si O O O O O Si O O O Si O O Si O Si O O Si O O O Si O Si O O O O O Si O Si O Hf O Hf O O O O O O O O O Hf Hf Hf Hf O O O O O O O Hf Hf Hf O O O O O Hf Hf O O O O Hf O Hf O O O Hf O Hf Hf O Hf O O Hf O O O O Hf Hf Hf O Hf O O O O O Hf O Hf O O O Y O B O O B Y O Y O Y O B B O O O O O O", "tags": "11010011101110000100101101000010011000100000001101111100010111110011101111111111112121212122211211222122222122221212212212121221212111212111122211111111111111111111", "positions_angstrom": [[8.826, 1.131, 15.124], [5.679, 7.454, 9.521], [6.332, 1.3, 5.201], [5.965, 2.901, 13.185], [5.314, 8.679, 8.408], [4.929, 1.329, 6.055], [4.453, 1.682, 11.846], [7.584, 3.34, 10.399], [1.261, 0.408, 12.77], [9.841, 3.925, 6.928], [3.406, 3.679, 15.332], [5.078, 3.255, 11.869], [1.693, 4.764, 13.786], [1.359, 10.039, 5.448], [8.41, 9.022, 7.395], [3.289, 8.158, 5.628], [5.456, 6.79, 6.424], [7.934, 1.776, 10.453], [3.045, 9.826, 7.641], [9.927, 9.384, 6.966], [4.372, 6.579, 9.991], [8.284, 3.799, 7.39], [2.707, 2.506, 10.205], [4.062, 4.427, 12.173], [10.483, 0.13, 6.093], [6.452, 6.874, 14.773], [7.74, 1.018, 5.975], [6.879, 6.454, 7.119], [4.402, 2.863, 6.135], [0.426, 1.409, 6.963], [10.284, 0.306, 12.258], [3.821, 6.833, 6.407], [3.861, 0.31, 5.364], [8.108, 2.28, 16.088], [8.387, 10.119, 15.529], [8.003, 7.577, 6.79], [0.567, 2.962, 7.354], [3.082, 6.84, 7.885], [1.506, 3.611, 10.111], [7.867, 2.301, 6.962], [8.279, 9.181, 8.987], [9.19, 0.723, 5.222], [6.716, 6.516, 8.738], [3.444, 5.372, 5.781], [4.472, 10.071, 8.414], [1.948, 3.514, 6.78], [4.659, 10.092, 14.47], [4.177, 0.127, 9.88], [2.856, 9.693, 6.01], [4.888, 7.311, 14.812], [8.152, 4.162, 11.669], [3.359, 5.752, 9.045], [6.316, 7.751, 10.976], [3.92, 2.58, 16.402], [8.104, 3.951, 8.982], [0.556, 2.949, 8.972], [3.469, 4.04, 6.73], [1.765, 1.736, 13.536], [7.447, 10.14, 6.757], [7.206, 7.604, 13.532], [6.852, 2.264, 17.131], [2.261, 0.197, 11.495], [0.366, 4.608, 12.853], [0.679, 3.814, 11.487], [3.98, 4.497, 8.235], [5.157, 0.792, 7.588], [2.063, 5.116, 9.784], [5.93, 3.471, 10.518], [3.336, 1.142, 10.793], [7.414, 4.981, 6.694], [7.403, 8.203, 12.057], [7.284, 9.81, 12.082], [5.886, 7.334, 18.401], [4.449, 5.821, 17.44], [6.723, 10.273, 19.632], [5.451, 2.025, 16.267], [8.693, 9.571, 20.048], [6.748, 3.753, 17.723], [2.805, 1.411, 16.163], [8.124, 1.508, 13.744], [2.005, 9.384, 16.645], [7.148, 1.184, 18.266], [1.713, 9.922, 23.596], [5.544, 8.535, 19.913], [1.711, 3.237, 22.07], [0.072, 3.35, 18.837], [5.21, 8.486, 22.076], [8.537, 8.738, 16.874], [3.461, 7.083, 21.59], [5.1, 3.334, 20.003], [8.712, 9.918, 23.6], [6.96, 9.605, 21.783], [1.71, 1.861, 23.542], [7.813, 6.19, 18.64], [1.93, 0.73, 18.967], [3.463, 0.572, 23.167], [1.36, 3.011, 14.96], [-0.021, 10.327, 19.748], [1.711, 7.112, 23.545], [-0.039, 9.605, 21.78], [-0.036, 7.084, 21.589], [7.056, 9.037, 18.034], [-0.039, 4.355, 21.777], [5.211, 3.238, 22.07], [6.962, 0.571, 23.168], [1.709, 4.67, 23.596], [6.96, 7.085, 21.589], [2.184, 6.257, 18.853], [3.46, 1.834, 21.586], [6.962, 5.821, 23.169], [-0.036, 1.833, 21.584], [8.711, 3.237, 22.07], [-0.068, 1.23, 15.392], [5.212, 4.666, 23.599], [4.895, 0.505, 19.528], [3.461, 5.821, 23.171], [6.962, 1.833, 21.585], [3.431, 8.829, 15.166], [-0.038, 5.821, 23.168], [8.712, 7.108, 23.543], [1.082, 0.737, 17.082], [3.462, 4.356, 21.782], [1.303, 8.746, 19.743], [8.711, 8.487, 22.074], [3.708, 3.152, 17.928], [3.464, 9.608, 21.779], [8.711, 1.857, 23.538], [9.787, 7.184, 17.609], [1.712, 8.488, 22.073], [3.527, 1.771, 19.523], [-0.038, 0.572, 23.166], [8.709, 3.523, 19.966], [3.585, 4.944, 19.194], [2.686, 7.519, 13.607], [5.211, 9.915, 23.604], [6.375, 5.301, 14.502], [8.712, 4.668, 23.597], [-0.429, 1.456, 18.585], [6.931, 4.401, 19.529], [-0.211, 9.605, 17.739], [1.31, 7.865, 17.944], [5.212, 1.856, 23.537], [6.962, 4.356, 21.78], [5.208, 7.107, 23.545], [8.881, 10.466, 10.632], [7.257, 7.313, 16.128], [1.696, 8.286, 13.126], [10.039, 5.995, 12.652], [2.553, 6.895, 16.309], [9.087, 6.051, 18.077], [3.797, 5.452, 13.988], [9.73, 4.9, 17.958], [7.838, 3.808, 13.697], [1.694, 9.566, 13.735], [6.069, 0.685, 13.29], [10.084, 3.691, 13.973], [10.085, 7.266, 12.157], [3.744, 6.888, 16.954], [0.753, 7.979, 12.193], [4.352, 8.127, 17.205], [5.386, 5.818, 19.69], [1.91, 3.474, 19.867], [8.969, 7.886, 11.652], [0.939, 2.985, 17.022]]}, "run_times": ["melt and quench of 2 cells with the learned potential PET-MAD, 64 runs (164 atoms): 2,114 to 5,485 s each on 4 vCPUs (AMD EPYC, Intel Xeon).", "r²SCAN relaxation, 128 runs (164 atoms): 118 to 1,173 s each on 16 vCPUs (AMD EPYC, Intel Xeon).", "HSE06 single point, 4 runs (164 atoms): 602 to 1,145 s each on 16 vCPUs (Intel Xeon)."]}